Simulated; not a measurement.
{"formula": "Hf5Zn", "space_group": "P4/mmm", "property": "electric field gradients and quadrupole couplings", "method": {"name": "r²SCAN", "program": "dft", "known_error": "In our tests on 74 crystals, 83 quadrupole couplings of various elements lay typically 10% from the measured ones, and within 25% four times in five, though small ones can be far off."}, "notes": ["The gradients are for atoms at rest. Vzz is the tensor's principal value of largest size. A coupling is the size of eQVzz/h, for the isotope's tabulated quadrupole moment Q (Stone, IAEA, INDC(NDS)-0833, 2021). A site's number counts its element's sites in the structure's order.", "Spin–orbit coupling is left out, which can move the gradients at and beside Hf. In our tests it moved some heavy elements' by next to nothing, and Bi's in Bi₂Se₃ by over half."], "caution": "Some of these results are doubtful; see the notes after them.", "values": {"sites": {"Hf1": {"Vzz_1e21_V_per_m2": 1.0, "asymmetry": 0.0, "isotope": "177Hf", "quadrupole_coupling_size_MHz": 81.6, "highest_NQR_line_MHz": 17.5}, "Hf2": {"Vzz_1e21_V_per_m2": 3.11, "asymmetry": 0.0, "isotope": "177Hf", "quadrupole_coupling_size_MHz": 253, "highest_NQR_line_MHz": 54.3}, "Hf3": {"Vzz_1e21_V_per_m2": -1.7, "asymmetry": 0.0, "isotope": "177Hf", "quadrupole_coupling_size_MHz": 138, "highest_NQR_line_MHz": 29.7}, "Zn": {"Vzz_1e21_V_per_m2": -1.69, "asymmetry": 0.0, "Vzz_axis": "along c", "isotope": "67Zn", "quadrupole_coupling_size_MHz": 4.97, "highest_NQR_line_MHz": 1.49}}}, "structure": {"cell": {"a": 3.191, "c": 12.372}, "sites": [["Hf", "1a", 0, 0, 0], ["Hf", "2g", 0, 0, 0.3551], ["Hf", "2h", 0.5, 0.5, 0.1821], ["Zn", "1d", 0.5, 0.5, 0.5]], "relaxed_in": "r²SCAN", "starting_structure": "a calculated one from the Alexandria database"}, "ground_state": {"method": "r²SCAN", "program": "dft", "energy_above_hull_meV_per_atom": 49, "magnetic_order": "none"}, "notes_on_the_results": {"notes": ["At Hf1, Hf2 and Hf3, a coarser mesh of k-points may change the gradient by up to a quarter, or by 0.04 × 10²¹ V/m² where it is small."]}, "run_times": {"this_property": ["r²SCAN single point with electric field gradients (6 atoms, 3,240 k-points): 20 s on 16 vCPUs (AMD EPYC).", "r²SCAN single point with electric field gradients (6 atoms, 1,536 k-points): 38 s on 4 vCPUs (AMD EPYC).", "Together these used 7.9 vCPU-minutes."]}}